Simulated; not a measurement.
{"formula": "MgZn2Ga2", "space_group": "I4/mmm", "property": "relaxed structure and formation energy", "method": {"name": "r²SCAN", "program": "dft", "known_error": "On alloys and other crystals with few anions or none in our tests, it missed measured formation enthalpies by 0.05 eV per atom and volumes by 1.5% on average. Its competing phases and elements may have used any of our builds. Put on one zero, their energies agreed within 0.13 meV per atom in nine of ten, but about one magnetic run in fifty ended in another state."}, "notes": ["A learned potential took the relaxation's first steps, and DFT finished it. No distortion of lower symmetry was looked for, except any that an order of spins or orbitals brings, so the crystal may be unstable against one.", "The hull is built from a list of measured and predicted phases of these elements, in the same method. Most of those were relaxed by a learned potential and then loosely by DFT, which in a few left the potential's cell as it was.", "The states at the Fermi level are averaged over about 0.1 eV.", "The formation energy is relative to hcp Mg, hcp Zn and α-Ga.", "Our list of phases has no other structure of this formula, so none was compared."], "values": {"formation_energy_eV_per_atom": -0.044, "energy_above_hull_meV_per_atom": 57, "cohesive_energy_eV_per_atom": 2.11, "band_gap_eV": 0.0, "states_at_fermi_level_per_eV_per_atom": 0.2, "unenhanced_sommerfeld_coefficient_mJ_per_K2_per_mol_of_atoms": 0.47, "density_g_per_cm3": 5.65, "volume_Å3_per_atom": 17.32, "magnetic_order": "none", "dimensions_of_bonding": 3, "is_polar": false, "nearest_neighbours_Å": {"Zn–Zn": 2.39, "Zn–Ga": 2.58, "Mg–Zn": 2.97}, "neighbours": {"Mg": "8 Zn at 2.97 Å and 8 Ga at 3.50 Å", "Zn": "1 Zn at 2.39 Å, 4 Ga at 2.58 Å and 4 Mg at 2.97 Å", "Ga": "4 Zn at 2.58 Å, 4 Ga at 2.72 Å and 4 Mg at 3.50 Å"}, "shortest_distances_of_other_pairs_Å": {"Mg–Mg": 3.85}, "lowest_mixture_of_other_formulas": [{"formula": "Mg2Zn11", "space_group": "Pm-3", "share_of_atoms": 0.473, "formation_energy_eV_per_atom": -0.084, "structure_is_from": "the Materials Project"}, {"formula": "Mg2Ga5", "space_group": "I4/mmm", "share_of_atoms": 0.446, "formation_energy_eV_per_atom": -0.137, "structure_is_from": "the Materials Project"}, {"formula": "Ga", "share_of_atoms": 0.082}], "energy_above_that_mixture_meV_per_atom": 57}, "structure": {"cell": {"a": 3.852, "c": 11.677}, "sites": [["Mg", "2a", 0, 0, 0], ["Zn", "4e", 0, 0, 0.3975], ["Ga", "4d", 0, 0.5, 0.25]], "relaxed_in": "r²SCAN", "before_relaxation": {"source": "a calculated one from the Alexandria database", "space_group": "I4/mmm", "cell": {"a": 3.909, "c": 11.891}, "sites": [["Mg", "2a", 0, 0, 0], ["Zn", "4e", 0, 0, 0.3984], ["Ga", "4d", 0, 0.5, 0.25]]}}, "notes_on_the_results": {"notes": ["No lower state came from starting with parallel spins."]}, "run_times": {"relaxation_and_ground_state": ["The learned potential PET-MAD, first guess at the structure, which DFT may not use (5 atoms): 11 s on 4 vCPUs (Intel Xeon).", "r²SCAN single point, 5 runs (5 atoms): from 5 s (400 k-points, light settings) to 9 s (400 k-points, spin-polarised, light settings) on 4 vCPUs (AMD EPYC), summing to 35 s.", "r²SCAN relaxation, 2 runs (5 atoms): 13 s (512 k-points, 7 steps) and 20 s (972 k-points, 5 steps) on 4 vCPUs (AMD EPYC).", "r²SCAN single point with band energies (5 atoms, 512 k-points, bands at 210 k-points): 15 s on 4 vCPUs (AMD EPYC).", "Together these used 6.3 vCPU-minutes."]}}